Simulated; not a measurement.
{"series": "Guests making the same hops into vacancies of amorphous Ta₄N, in which only the guest changes", "guest": "Ir", "host": "amorphous Ta₄N", "what": "One Ir atom on a site of Ta, hopping into a vacancy of that site's element beside it. A real glass needn't diffuse by vacancies, which can close up, above all when it's warm.", "method": "Plane-wave PAW DFT in our DFT code, in neutral cells at the host's own lattice, with a Gaussian smearing of 0.1 eV and no vibrational terms. r²SCAN relaxed the atoms to about 0.025 eV/Å, and ran climbing-image elastic bands to 0.06, at the one k-point (¼, ¼, ¼) and without the program's default test that a top has only one unstable direction. Its energies are single points with a search for lower electronic states, on a shifted 2×2×2 mesh, with a smooth cutoff centred on 570 eV, and are extrapolated to no smearing. PBEsol and RPBE have the same structures, scaled to the host's volume in that functional, with no relaxation or search of their own, so a very low barrier can come out negative. They start from r²SCAN's state, or for a foreign guest from V to Ni afresh, with a moment on it.", "search": "The learned potential PET-MAD-S 1.6 tried 24 random vacancies, each with up to three of its nearest like atoms. 21 stayed open at both ends of a hop with a barrier, and each took its easiest such hop. r²SCAN ran 12 of them for the host's own atom, and these are among those that it confirmed. So they aren't a fair sample of all its sites, and probably favour that atom over a guest. A guest starts from that atom's band. The potential also relaxed three bowed paths for it, and r²SCAN ran the lowest that went another way, if that was about as low. Other neighbours' hops, and the vacancy's way back round the guest, weren't tried.", "definitions": "The substitution energy is that of exchanging a host atom for the guest, with both elements as reservoirs. It and the binding count from any lower state to which the host relaxed once its atom was put back (host_settled_by_eV). A vacancy's formation energy is against its own element too. The binding is positive where the guest makes the vacancy cheaper to form. The barrier is the path's top over its start. The activation over the host's own atom is the guest's barrier, less that atom's on the same hop and less the binding. An element's reference is its crystal, relaxed in each functional: face-centred cubic Ir; body-centred cubic Ta. A rate is (kT/h) exp(−barrier/kT), with that prefactor assumed, for a guest that is already at the start. It ignores the hop back, and so is no rate of diffusion. Neighbours lie within 0.45 Å of the sum of the two covalent radii. Charges and volumes are Bader's, and are null where the program warned of unstable basins at or beside the guest, and for Be, whose charges proved erratic. Moments are Hirshfeld's, and in a host that is otherwise no magnet a small one on the cell alone may be an artefact. atoms_near lists those within 3.6 Å of the guest, by their x, y and z from it in Å. band is at the one k-point, and gives each image's distance of the guest from its start in Å, and its energy in eV. Of the other bands, an unfinished one was usually stopped as too high, so its top is no saddle, and one to no well ends under 0.05 eV below its top. band's_warnings are the program's own codes. estimated_change_at_a_relaxed_volume_eV comes from the pressures and the bulk modulus, and isn't included in any value.", "lab_check": "This sort of host hasn't been checked. In metallic glasses, changes between guests in the main method's mean activation over the host's own atom missed those in measured activation energies of diffusion by 105% of their size.", "known_errors": "Sites differ, and one guest's barriers in one host scatter by a median 60% of their mean. A missed path leaves a barrier too high. Twice as many bowed paths from another seed moved 48 barriers by a mean of 0.000 eV (0.0% of their mean size). Going from the one k-point to the mesh moved 1309 barriers of voids and vacancies by a mean of 0.05 eV (5% of their mean size), and a 3×3×3 mesh then moved 16 voids' barriers by a mean of 0.02 eV (1% of their mean size). VASP's r²SCAN, on the same structures, differed from 23 barriers by a mean of 0.005 eV (0.5% of their mean size). The test of a top's order left 13 voids' barriers unchanged, 12 of them in metallic glasses. Three more, in trial cells of nitrides, gave no comparison, as the repeat found a lower start. No larger cell was tried.", "the_host": {"cells": "3 periodic cells with no surface, chosen from four or five for a low energy and no strong Bragg peak, though so small a cell can be partly ordered or demixed. Learned potentials quenched them from the melt (NEP89, under 1 GPa, at about 200 K/ps; PET-MAD-S 1.6 at about 300 K/ps), with springs to keep hot anions from pairing. The learned PET-MAD-S 1.6 annealed each briefly and kept whichever of 650 or more local disturbances, swaps of unlike atoms among them, lowered it, and r²SCAN relaxed it to about zero stress. Such a glass can still settle further, and a deposited film can be more porous, less pure or crystalline.", "atoms_in_a_cell": {"N": 20, "Ta": 80}, "in_r²SCAN_without_spin": {"density_g_cm3": 15.5, "one_cell's_rough_bulk_modulus_GPa": 220, "states_at_the_Fermi_level_per_eV_and_atom": 0.56, "mean_Bader_charges_e": {"N": -1.79, "Ta": 0.45}}}, "over_the_hops": {"on_Ta_sites": {"substitution_energy_eV": {"count": 4, "mean": {"r²SCAN": -0.15, "PBEsol": -0.03, "RPBE": -0.14}, "r²SCAN's_range": [-0.74, 0.25], "r²SCAN's_standard_error": 0.21, "methods'_agreement_beyond_0.05_eV": {"on_each_member's_sign": {"agree": 2, "disagree": 0, "too_close_to_tell": 2}, "on_each_pair's_order": {"agree": 6, "disagree": 0}}}, "binding_to_the_vacancy_eV": {"count": 3, "mean": {"r²SCAN": -0.08, "PBEsol": -0.07, "RPBE": -0.08}, "r²SCAN's_range": [-0.63, 0.31], "r²SCAN's_standard_error": 0.28, "methods'_agreement_beyond_0.05_eV": {"on_each_member's_sign": {"agree": 3, "disagree": 0}, "on_each_pair's_order": {"agree": 3, "disagree": 0}}}, "barrier_eV": {"count": 3, "mean": {"r²SCAN": 1.85, "PBEsol": 1.83, "RPBE": 1.71}, "r²SCAN's_range": [1.13, 3.1], "r²SCAN's_standard_error": 0.63, "methods'_agreement_beyond_0.05_eV": {"on_each_member's_sign": {"agree": 3, "disagree": 0}, "on_each_pair's_order": {"agree": 2, "disagree": 0, "too_close_to_tell": 1}}}, "activation_over_the_host's_own_atom_eV": {"count": 3, "mean": {"r²SCAN": 1.02, "PBEsol": 1.04, "RPBE": 0.9}, "r²SCAN's_range": [0.25, 2.17], "r²SCAN's_standard_error": 0.59, "methods'_agreement_beyond_0.05_eV": {"on_each_member's_sign": {"agree": 3, "disagree": 0}, "on_each_pair's_order": {"agree": 3, "disagree": 0}}}}}, "hops": [{"hop": 1, "cell": 1, "between_sites_of": "Ta", "barrier_eV": {"r²SCAN": 3.1, "PBEsol": 3.01, "RPBE": 2.89}, "end_over_start_eV": {"r²SCAN": 0.78, "PBEsol": 0.72, "RPBE": 0.76}, "substitution_energy_eV": {"r²SCAN": 0.25, "PBEsol": 0.36, "RPBE": 0.22}, "binding_to_the_vacancy_eV": {"r²SCAN": -0.63, "PBEsol": -0.62, "RPBE": -0.54}, "activation_over_the_host's_own_atom_eV": {"r²SCAN": 2.17, "PBEsol": 2.16, "RPBE": 1.92}, "barrier_of_the_host's_own_atom_eV": {"r²SCAN": 1.56, "PBEsol": 1.47, "RPBE": 1.51}, "vacancy's_formation_energy_with_no_guest_eV": {"r²SCAN": 3.41, "PBEsol": 3.53, "RPBE": 2.99}, "log10_of_the_hop's_rate_per_s": {"100 °C": {"r²SCAN": -29.0, "PBEsol": -27.7, "RPBE": -26.1, "spread": 2.9}, "400 °C": {"r²SCAN": -10.1, "PBEsol": -9.4, "RPBE": -8.5, "spread": 1.6}}, "in_r²SCAN": {"with_no_vacancy": {"distance_from_the_site_Å": 0.4, "neighbours": {"N": {"count": 1, "shortest_Å": 2.44, "mean_Å": 2.44}, "Ta": {"count": 12, "shortest_Å": 2.64, "mean_Å": 3.05}}, "charge_e": -1.5, "volume_Å³": 22.4, "moment_μB": 0.0}, "at_the_start": {"neighbours": {"N": {"count": 1, "shortest_Å": 2.36, "mean_Å": 2.36}, "Ta": {"count": 10, "shortest_Å": 2.65, "mean_Å": 2.98}}, "charge_e": -1.39, "volume_Å³": 23.1, "moment_μB": 0.0, "atoms_near": "N -1.78 1.08 -1.10; Ta -0.06 -1.61 2.10; Ta -0.41 1.48 2.18; Ta 1.89 -1.92 -0.15; Ta 1.30 2.49 0.11; Ta -2.86 0.32 0.56; N -0.27 -0.82 -2.94; Ta 2.65 0.24 1.67; Ta -1.38 2.86 -0.17; Ta -1.54 -2.80 0.24; Ta 2.84 0.76 -1.40; Ta -2.20 -0.51 -2.39; Ta -0.34 -2.77 -2.24"}, "at_the_top": {"neighbours": {"N": {"count": 1, "shortest_Å": 2.09, "mean_Å": 2.09}, "Ta": {"count": 8, "shortest_Å": 2.41, "mean_Å": 3.08}}, "charge_e": -0.66, "volume_Å³": 22.9, "moment_μB": 0.0, "atoms_near": "N -2.08 -0.17 0.11; Ta 1.27 1.31 1.57; N -0.43 -2.02 -1.61; Ta -1.63 1.66 1.21; Ta 2.74 -0.47 -0.14; N 1.83 -0.21 -2.13; Ta -2.43 -1.76 -1.20; Ta 0.24 3.15 -0.86; N 0.13 3.04 1.25; Ta -0.50 0.13 3.35; Ta 1.61 -2.33 -1.94; Ta 2.29 1.85 -1.84"}, "moving_most_across_the_top": "the guest", "at_the_end": {"neighbours": {"N": {"count": 1, "shortest_Å": 2.14, "mean_Å": 2.14}, "Ta": {"count": 9, "shortest_Å": 2.63, "mean_Å": 2.94}}, "charge_e": -1.17, "volume_Å³": 22.2, "moment_μB": 0.0}, "jump_Å": 3.61, "neighbours_left_behind": 8, "other_atoms_that_moved_over_1_Å": [], "band": [[0.0, 0.0], [0.5, 0.56], [1.1, 1.9], [1.8, 3.19], [2.5, 2.42], [3.2, 1.29], [3.6, 0.87]], "other_bands'_tops_eV": ["3.19"], "moved_with_spin": false, "rise_in_the_cell's_pressure_from_start_to_top_GPa": 0.7, "estimated_change_at_a_relaxed_volume_eV": {"barrier": 0.0}}}, {"hop": 2, "cell": 1, "between_sites_of": "Ta", "no_barrier": "The guest hardly rests at its start, as its path rises by under 0.05 eV, on the band or in the single points.", "no_binding": "The guest's places with and without the vacancy are 1.7 Å apart, so the difference between two sites might count as binding.", "doubts": ["At the start, the guest lies over 1 Å from its place in the hop of the host's own atom."], "substitution_energy_eV": {"r²SCAN": 0.03, "PBEsol": 0.14, "RPBE": 0.04}, "barrier_of_the_host's_own_atom_eV": {"r²SCAN": 0.37, "PBEsol": 0.37, "RPBE": 0.33}, "vacancy's_formation_energy_with_no_guest_eV": {"r²SCAN": 1.6, "PBEsol": 1.64, "RPBE": 1.47}, "in_r²SCAN": {"with_no_vacancy": {"distance_from_the_site_Å": 0.2, "neighbours": {"N": {"count": 2, "shortest_Å": 2.2, "mean_Å": 2.33}, "Ta": {"count": 11, "shortest_Å": 2.59, "mean_Å": 2.96}}, "charge_e": -1.35, "volume_Å³": 20.9, "moment_μB": 0.0}, "at_the_start": {"neighbours": {"Ta": {"count": 9, "shortest_Å": 2.64, "mean_Å": 2.97}}, "charge_e": -1.49, "volume_Å³": 24.7, "moment_μB": 0.0, "atoms_near": "Ta 1.27 -1.33 1.90; Ta 2.40 1.05 0.60; Ta 2.05 -1.33 -1.14; Ta 0.14 1.32 2.47; N -2.45 0.58 -1.48; Ta 0.22 2.96 0.11; Ta -0.81 -2.81 0.61; Ta -2.59 -1.37 -0.89; N -0.11 2.55 -2.07; Ta -0.51 -2.16 -2.51; Ta 1.78 1.87 -2.39"}}}, {"hop": 3, "cell": 2, "between_sites_of": "Ta", "barrier_eV": {"r²SCAN": 1.13, "PBEsol": 1.27, "RPBE": 1.01}, "end_over_start_eV": {"r²SCAN": -0.33, "PBEsol": -0.22, "RPBE": -0.22}, "substitution_energy_eV": {"r²SCAN": -0.74, "PBEsol": -0.59, "RPBE": -0.71}, "binding_to_the_vacancy_eV": {"r²SCAN": 0.31, "PBEsol": 0.31, "RPBE": 0.24}, "activation_over_the_host's_own_atom_eV": {"r²SCAN": 0.25, "PBEsol": 0.41, "RPBE": 0.24}, "barrier_of_the_host's_own_atom_eV": {"r²SCAN": 0.56, "PBEsol": 0.56, "RPBE": 0.53}, "vacancy's_formation_energy_with_no_guest_eV": {"PBEsol": 4.45, "RPBE": 4.03}, "log10_of_the_hop's_rate_per_s": {"100 °C": {"r²SCAN": -2.4, "PBEsol": -4.3, "RPBE": -0.8, "spread": 3.5}, "400 °C": {"r²SCAN": 4.7, "PBEsol": 3.6, "RPBE": 5.6, "spread": 2.0}}, "in_r²SCAN": {"with_no_vacancy": {"distance_from_the_site_Å": 0.5, "neighbours": {"Ta": {"count": 11, "shortest_Å": 2.54, "mean_Å": 2.95}}, "charge_e": -1.77, "volume_Å³": 23.1, "moment_μB": 0.0}, "at_the_start": {"neighbours": {"N": {"count": 1, "shortest_Å": 2.55, "mean_Å": 2.55}, "Ta": {"count": 10, "shortest_Å": 2.58, "mean_Å": 2.97}}, "charge_e": -1.51, "volume_Å³": 24.3, "moment_μB": 0.0, "atoms_near": "N 2.28 0.42 1.06; Ta -1.42 0.56 -2.08; Ta 0.43 -2.60 0.20; Ta -1.68 -1.12 1.85; Ta -0.72 1.54 2.22; Ta 1.27 -0.54 2.58; Ta 1.04 1.93 -2.00; Ta -3.05 0.36 -0.13; N 0.24 2.98 1.11; Ta 3.13 0.41 -0.78; Ta -2.08 -2.41 -0.93; Ta -1.15 3.12 -0.44"}, "at_the_top": {"neighbours": {"Ta": {"count": 8, "shortest_Å": 2.54, "mean_Å": 3.01}}, "charge_e": -1.29, "volume_Å³": 25.5, "moment_μB": 0.0, "atoms_near": "Ta -2.10 1.04 -0.99; Ta 0.36 2.44 -0.88; Ta -0.31 -2.33 1.29; Ta 2.58 0.83 0.10; N 1.94 0.88 2.01; N 0.87 -2.66 -0.90; Ta 2.50 -1.94 0.16; Ta 0.68 -0.12 3.19; Ta -2.28 -0.60 2.63; Ta -2.88 -2.04 0.03; Ta -2.04 -1.07 -2.72"}, "moving_most_across_the_top": "the guest", "at_the_end": {"neighbours": {"N": {"count": 2, "shortest_Å": 2.31, "mean_Å": 2.33}, "Ta": {"count": 12, "shortest_Å": 2.72, "mean_Å": 3.09}}, "charge_e": -1.24, "volume_Å³": 23.3, "moment_μB": 0.0}, "jump_Å": 2.77, "neighbours_left_behind": 7, "other_atoms_that_moved_over_1_Å": [], "band": [[0.0, 0.0], [0.3, 0.22], [0.7, 0.58], [1.2, 1.11], [1.8, 0.36], [2.4, -0.19], [2.7, -0.4], [2.8, -0.35]], "band's_warnings": ["neb_end_point"], "moved_with_spin": false, "rise_in_the_cell's_pressure_from_start_to_top_GPa": 0.45, "estimated_change_at_a_relaxed_volume_eV": {"barrier": 0.01}}}, {"hop": 4, "cell": 3, "between_sites_of": "Ta", "barrier_eV": {"r²SCAN": 1.32, "PBEsol": 1.23, "RPBE": 1.24}, "end_over_start_eV": {"r²SCAN": -1.39, "PBEsol": -1.46, "RPBE": -1.32}, "substitution_energy_eV": {"r²SCAN": -0.13, "PBEsol": -0.02, "RPBE": -0.1}, "binding_to_the_vacancy_eV": {"r²SCAN": 0.07, "PBEsol": 0.11, "RPBE": 0.06}, "activation_over_the_host's_own_atom_eV": {"r²SCAN": 0.62, "PBEsol": 0.56, "RPBE": 0.53}, "barrier_of_the_host's_own_atom_eV": {"r²SCAN": 0.63, "PBEsol": 0.56, "RPBE": 0.64}, "vacancy's_formation_energy_with_no_guest_eV": {"r²SCAN": 2.87, "PBEsol": 2.98, "RPBE": 2.58}, "log10_of_the_hop's_rate_per_s": {"100 °C": {"r²SCAN": -4.9, "PBEsol": -3.7, "RPBE": -3.8, "spread": 1.2}, "400 °C": {"r²SCAN": 3.3, "PBEsol": 4.0, "RPBE": 3.9, "spread": 0.7}}, "in_r²SCAN": {"with_no_vacancy": {"distance_from_the_site_Å": 0.2, "neighbours": {"N": {"count": 2, "shortest_Å": 2.04, "mean_Å": 2.05}, "Ta": {"count": 10, "shortest_Å": 2.6, "mean_Å": 2.91}}, "charge_e": -1.17, "volume_Å³": 19.9, "moment_μB": 0.0}, "at_the_start": {"neighbours": {"N": {"count": 2, "shortest_Å": 2.04, "mean_Å": 2.06}, "Ta": {"count": 9, "shortest_Å": 2.55, "mean_Å": 2.87}}, "charge_e": -1.1, "volume_Å³": 21.2, "moment_μB": 0.0, "atoms_near": "N 1.78 0.60 -0.81; N -0.94 -1.57 0.98; Ta 1.35 1.97 0.89; Ta 1.49 -1.25 -1.83; Ta -0.71 -0.01 2.59; Ta -2.65 -0.33 0.33; Ta -1.40 0.29 -2.29; Ta -1.12 -2.50 -0.93; Ta -1.47 2.51 -0.21; Ta 1.01 2.06 -2.31; Ta 0.79 -3.02 1.52; N -2.66 0.80 2.14; N -1.09 2.52 -2.27; N 0.81 3.44 -0.61"}, "at_the_top": {"neighbours": {"N": {"count": 2, "shortest_Å": 2.24, "mean_Å": 2.27}, "Ta": {"count": 6, "shortest_Å": 2.55, "mean_Å": 2.77}}, "charge_e": -0.85, "volume_Å³": 22.4, "moment_μB": 0.0, "atoms_near": "N -2.11 -0.48 0.58; N 0.34 1.70 -1.52; Ta 0.00 -0.12 -2.54; Ta -0.40 -2.22 1.22; Ta 0.01 2.75 0.25; Ta 2.14 -1.69 -0.93; Ta -1.85 1.03 2.00; Ta -2.21 -1.47 -1.29; N 1.77 -2.02 1.25"}, "moving_most_across_the_top": "the guest", "at_the_end": {"neighbours": {"N": {"count": 1, "shortest_Å": 2.16, "mean_Å": 2.16}, "Ta": {"count": 10, "shortest_Å": 2.62, "mean_Å": 3.03}}, "charge_e": -1.28, "volume_Å³": 23.7, "moment_μB": 0.0}, "jump_Å": 3.32, "neighbours_left_behind": 9, "other_atoms_that_moved_over_1_Å": [], "band": [[0.0, 0.0], [0.2, 0.14], [0.7, 0.49], [1.1, 1.0], [1.6, 1.28], [2.2, 0.23], [2.8, -0.95], [3.3, -1.49]], "moved_with_spin": false, "rise_in_the_cell's_pressure_from_start_to_top_GPa": -0.75, "estimated_change_at_a_relaxed_volume_eV": {"barrier": -0.04}}}], "run_times": ["r²SCAN relaxations and elastic bands in our DFT code, for a hop into a vacancy, 3 runs (99 atoms): 32 to 48 s each on one H100.", "searches for lower electronic states, and single points in r²SCAN, PBEsol and RPBE, in our DFT code, 11 runs (99 to 100 atoms): 2,061 to 8,616 s each on 16 vCPUs (AMD EPYC, Intel Xeon).", "a search for paths on the learned potential PET-MAD-S 1.6, 4 runs (99 atoms): 357 to 619 s each on 4 vCPUs (Intel Xeon).", "r²SCAN relaxations and elastic bands in our DFT code, for a hop into a vacancy, 4 runs (99 atoms): 1,122 to 1,901 s each on 16 vCPUs (AMD EPYC, Intel Xeon).", "searches for lower electronic states, and single points in r²SCAN, PBEsol and RPBE, in our DFT code, 4 runs (99 atoms): 143 to 164 s each on one H200.", "r²SCAN relaxations in our DFT code, of a guest on the host's site, 4 runs (100 atoms): 328 to 574 s each on 8 vCPUs (AMD EPYC, Intel Xeon).", "r²SCAN relaxations and elastic bands in our DFT code, for a hop into a vacancy (99 atoms): 36 s on one H200.", "r²SCAN relaxation of an element's crystal in our DFT code, 2 runs (1 atoms): 9 to 21 s each on 8 vCPUs (AMD EPYC).", "PBEsol relaxation of an element's crystal in our DFT code, 2 runs (1 atoms): 7 to 16 s each on 8 vCPUs (AMD EPYC).", "RPBE relaxation of an element's crystal in our DFT code, 2 runs (1 atoms): 7 to 20 s each on 8 vCPUs (AMD EPYC)."]}